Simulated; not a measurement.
{"formula": "InAs", "space_group": "F-43m", "property": "point defect", "of": {"defect": "Rh on In's site"}, "method": {"name": "r²SCAN+rVV10 supercell at one k-point, searched from several starting structures in PBEsol, corrected for its size, and set against HSE06's band edges", "program": "VASP 6.6.1, with our DFT code for the band edges and the permittivity, and pydefect 0.10.1 for the correction", "known_error": "Twenty-nine levels of Ti to Cu, nearly all in tetrahedral semiconductors, were 0.2 eV from measured ones on average, but both in gaps of over 3.5 eV were 0.8 too high; formation energies were 0.5 eV off for Schottky and Frenkel pairs, nearly all in halides, and a like calculation of neutral oxygen vacancies was 0.8 eV off; those tests had no 4d or 5d guest."}, "notes": ["Charges from +2 to −4 were calculated, in a supercell of 54 atoms whose images lie 12.9 Å apart. There, at one mean-value k-point, away from Γ, VASP relaxed 26 defect structures with PBEsol, and then, with r²SCAN+rVV10, the best at each charge that the defect held. A relaxation stops, often at its first step in the second functional, once it is predicted to gain under 4 meV more in the first or 8 meV in the second, and that gain is counted. One that runs out of steps may have up to 50 meV left. The size correction (after Kumagai and Oba) uses a static permittivity of 14.9, from our DFT code's perturbation theory with r²SCAN. That functional gives this crystal a direct gap of only 0.15 eV, so the permittivity is a rough one, from a coarse k-mesh that avoids the points of high symmetry.", "Each charge's spin was chosen at a k-point that splits degenerate levels, and in PBEsol unless another came close there, so a higher one may be the true one. An electron that might trap itself beside it wasn't sought. Only the nearest neighbours are listed, so longer bonds may be left out."], "caution": "Some of these results are doubtful; see the notes after them.", "structure": {"cell": {"a": 6.082}, "sites": [["In", "4a", 0, 0, 0], ["As", "4c", 0.25, 0.25, 0.25]], "relaxed_in": "r²SCAN+rVV10", "starting_structure": "a measured one from the Crystallography Open Database"}, "values": {"stable_charges": null, "transition_levels": null, "formation_energy_with_fermi_level_at_valence_band_top_eV": null, "formation_energy_with_fermi_level_in_mid_gap_eV": null}, "ground_state": {"method": "r²SCAN+rVV10", "program": "our DFT code", "energy_above_hull_meV_per_atom": 0, "magnetic_order": "none"}, "notes_on_the_results": {"notes": ["The band edges are HSE06's, by our DFT code, 0.4 eV apart. Aligned by the mean electrostatic potential, HSE06's valence-band top lies 0.14 eV below r²SCAN+rVV10's, and its conduction-band bottom 0.16 eV above r²SCAN+rVV10's, whose gap is 0.13 eV with the supercell's settings. Unless it is said below, a deep level stays put while those edges move, so its depth changes by that edge's shift.", "The defect's levels aren't settled, since not every starting structure settled in the search for a distortion that traps a hole there.", "What follows is what came out all the same, and none of it is settled. As the Fermi level rises through the gap, the defect's charge goes from +1 to 0. (+1/0) lies 0.20 eV above the valence-band top and 0.23 eV below the conduction-band bottom.", "At a charge of 0, it has 4 As at 2.39 Å, where In had 4 As at 2.63 Å. At a charge of +1, with one unpaired electron and 60% of the atoms' spin on one Rh, it has 4 As at 2.40 Å, where In had 4 As at 2.63 Å.", "Formation energy, not settled: 2.23 eV with the Fermi level in mid-gap (2.03 eV at the valence-band top and 2.23 eV at the conduction-band bottom), under the conditions of growth that favour the defect most, with chemical potentials, counted from the elements at 0 K, of −0.83 eV for Rh and −0.27 eV for In, in equilibrium with solid RhAs₂ from the Materials Project and solid Rh₅In₆ from our own calculations.", "At a charge of +1 the defect can capture an electron from the conduction-band bottom, which frees 0.23 eV. Its luminescence isn't settled, since its levels aren't, so these numbers are only for information. The atoms then move, by 3.8 amu^½ Å in mass-weighted distance, and give 0.19 eV to phonons, so the emission peaks at 0.04 eV. Of that relaxation, 0.02 eV is the correction for the cell's size, mostly for the ions' polarisation beyond it. The motion and its forces are only those within the cell. By the forces that set off that motion, the phonons' mean energy is 15 meV, and so the Huang–Rhys factor is 13. That makes the band 0.13 eV wide at half its height in the cold, and 0.24 eV at 300 K. The two states' parabolas cross 0.00 eV up, which is the classical barrier to capture without light. Any error in HSE06's gap passes into these energies.", "Where Rh has a partly filled d or f shell, its levels are less sure, since r²SCAN misplaces such a shell. The spin isn't settled, since with two unpaired electrons the charge of 0 lies only about 0.12 eV higher than with none. Not every starting structure settled in the search for a distortion that traps a hole at a charge of 0, so a lower state at a charge of +1 may have been missed.", "No functional gave this defect settled charges or levels, so there are none to compare.", "Across a series of dopants on In's site in this crystal, r²SCAN+rVV10 and HSE06 only partly agree on the trend of the levels that both give as values. Among 14 dopants, 27 pairs of those levels have the same charges and lie at least 5% of the gap apart in some functional, and both put 20 of these pairs in the same order. That leaves out any level that one of them doesn't settle, on which they may agree less. On whether a dopant can turn positive, negative, both or neither anywhere in the gap, they agree for 20 of the 21 whose stable charges both give. DD-RSH-CAM has too few of those levels to be compared.", "The remaining notes are on the crystal's structure and ground state.", "In r²SCAN+rVV10, a gap as narrow as this crystal's is often half the real one, or less."]}, "run_times": {"this_property": ["Our DFT code, r²SCAN single point, 2 runs (2 atoms): 2 s (6×6×6 k-mesh) and 6 s (9×9×9 k-mesh) on 4 vCPUs (AMD EPYC 9R45).", "Our DFT code, r²SCAN single point with band energies, 4 runs (2 atoms, 7×7×7 k-mesh): from 3 s (bands at 2 k-points) to 5 s (bands at 4 k-points) on 4 vCPUs, summing to 16 s.", "Our DFT code, HSE06 single point with band energies, 2 runs (2 atoms, 7×7×7 k-mesh): 5 s (bands at 1 k-point) and 17 s (bands at 2 k-points) on 16 vCPUs (AMD EPYC).", "Our DFT code, r²SCAN DFPT permittivity and Born charges with their ground state (2 atoms, 5×5×5 k-mesh): 16 s on 4 vCPUs (Intel Xeon Platinum 8488C).", "Our DFT code, r²SCAN DFPT Γ-point phonons with their ground state (2 atoms, 5×5×5 k-mesh): 31 s on 4 vCPUs (Intel Xeon Platinum 8259CL).", "pydefect, finite-size charge corrections, 31 runs: 3 to 4 s each on 4 vCPUs (AMD EPYC), summing to 95 s.", "Its runs, timed or not, include those on the perfect crystal, and any on an element, but not those behind its hull of competing phases."]}}